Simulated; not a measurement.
{"title": "Selective deposition: a molecule's loss from a full layer of Si(nPr)(OMe)₃ [trimethoxy(propyl)silane] on wurtzite CoO(0001) with 5.7 bridging OH per nm² (a model of cobalt's native oxide), by H₂O [water]", "notation": "A star marks what is bound to the surface. Where an atom or a bond is called the face's, it may be the layer's.", "scope": "Only a few sorts of loss were searched, and “the by-product” is whatever leaves the layer. No other isomer of what leaves was searched.", "series": [{"series": "Selective deposition: a molecule's loss from a layer of Si(nPr)(OMe)₃ [trimethoxy(propyl)silane] on each surface, by H₂O [water]", "what_changes": "the surface"}, {"series": "Selective deposition: a molecule's loss from a layer of each inhibitor on wurtzite CoO(0001) with 5.7 bridging OH per nm² (a model of cobalt's native oxide), by H₂O [water]", "what_changes": "the inhibitor"}, {"series": "Selective deposition: a molecule's loss from a layer of Si(nPr)(OMe)₃ [trimethoxy(propyl)silane] on wurtzite CoO(0001) with 5.7 bridging OH per nm² (a model of cobalt's native oxide), by each co-reactant", "what_changes": "the co-reactant"}], "method": {"slab": "The slab was cut from the bulk crystal, with 3 bilayers, an OH across each pair of top Co, and H on half of its back's O, so that every Co is Co(II) with four bonds. The whole slab was relaxed, and its lowest bilayer then held. An anneal with a learned potential moved half of the OH to other pairs, which r²SCAN+rVV10 found lower. Its moments are opposed, in the lowest collinear order that a search found, and its lattice is kept hexagonal. It carries a layer of SiC₅H₁₃O₂ from Si(nPr)(OMe)₃, held by Si–O and O–Co bonds, in place of some of the face's H (Si(nPr)(OMe)₃ + H* → SiC₅H₁₃O₂* + CH₄O), with 4 in the cell, or 2.8 per nm². Learned potentials proposed that packing, and it's full by our own criterion. For each sort of loss up to three molecules were tried, from the half that the potential finds better held (or the nearest pairs, for a disulfide), and the easiest is given. A weaker one may go sooner, and the last ones later. For this record DFT relaxed all but the 40 held atoms of the slab's 200 (Co₄₈Si₄C₂₀H₆₄O₆₄), in a periodic cell of 12.74 by 12.74 Å at 120° (1.40 nm²) that is 30 Å high.", "dft": "Plane-wave PAW DFT in our DFT code, with a cutoff of 540 eV (around which the plane waves fade out), the Γ point alone, Gaussian smearing of 0.01 eV and a dipole correction. Each gas is one molecule in a box, at the same cutoff. Structures were converged on r²SCAN+rVV10's own forces, to 0.03 eV/Å unless a doubt says otherwise, by our optimiser, in which a learned potential only chooses the next point. Each energy is then a single point with a search for lower electronic states, magnetic ones included. That search keeps the slab's magnetic order. The values in HSE06-D3(BJ), optB88-vdW and rev-vdW-DF2 are such single points on r²SCAN+rVV10's structures, and not those methods' own minima or saddles. ωB97M-V was run only where r²SCAN+rVV10 gives the slab a gap of over 1.2 eV in all the states concerned.", "search_for_poses": "The bound state is the lowest unreacted one that the searches for reactions met, so only places near the reacting sites were tried.", "search_for_reactions": "The sorts of reaction were chosen by rule, from the molecule's groups and the face's sites. Each was searched with the potential PET-MAD (PET-MAD-S 1.6, learned from r²SCAN without spin), with D3(BJ) added, from many docked starts at a few sites of each kind, by climbing from half-made bonds and by driving them. DFT followed the likeliest paths of the likeliest sorts, going by their tops and by how firmly their products are held. A product is its own path's, and a lower one may lie at another site. A saddle has a negative curvature in DFT, and was followed down on both sides. No barrier was searched for between the gas, the bound state and a path's own start. A lower path, or another reaction altogether, may exist.", "warnings": "The optimiser's points go through the program's interface for dynamics, which can warn of a trajectory's energy whenever the search jumps to an unrelated structure. A real change of electronic state at a given structure shows against its single point, and is then listed as a doubt.", "states": "All of these are r²SCAN+rVV10's, unless a key names another method. An atom's number is its place in the cell, and a bonded neighbour is any atom within about 1.3 times the sum of the covalent radii, which at a saddle can be a mere contact. Energies count from the surface before the step, with any arriving gas far away. An imaginary wavenumber is from DFT's curvature along a direction that the optimiser's model gave, so its size is a lower limit. Atoms' moments are Hirshfeld's. A slab's gap and edges are those of the whole thin slab at its k-points, surface states and underside included, so they aren't the material's own. Where a molecule has no bound empty level, its LUMO is a state of its box. The dipole is the whole cell's, and is positive where its positive end is on top. Lists of vibrations hold the other atoms still, and so can give a smaller imaginary one. Positions are those of the molecule and the atoms that hold it, with the vacuum along +z."}, "known_errors": ["This method's transition states missed our check against measurements: r²SCAN+rVV10 put 18 of 19, mostly of small molecules on silicon and metals, lower against the gas than experiments do, and was off by 0.38 eV on average (76% of their mean size, or 3.7 decades in a rate at 250 °C), and rev-vdW-DF2 by 0.30 eV (59%). A second check judged r²SCAN+rVV10's mean errors by pass marks that we fixed beforehand. Its measurements are mostly of small molecules, and its desorptions mostly of weakly bound ones, near 200 K. The 55 free-energy barriers to desorption from metals were 22% off, mostly too high, which passes, but is no better than guessing one value for all (rev-vdW-DF2 was 30% off, mostly too low, and misses). Without Au and Ag r²SCAN+rVV10's error is 32%, which would miss. The 31 on bare oxides and graphite were 18% off, which passes (rev-vdW-DF2 was 29% off, and misses). The 20 prefactors of desorption were 1.5 decades off, mostly too high, which only just passes, but is no better than guessing one value for all. The 16 free-energy barriers to a first reaction on metals were 26% off, mostly too low, which misses (rev-vdW-DF2 was 26% off, mostly too low, and misses). The 14 free-energy barriers to a layer's decomposition on metals were 51% off, mostly too high, which misses, and is no better than guessing one value for all (rev-vdW-DF2 was 50% off, and misses). The worst was four times too high, in a perfect layer that left its fragments no free site, and 3 more layers gave no value. The 10 chances that a precursor reacts at a collision were 4.2 decades off, too high in 8, which misses, and is no better than guessing one value for all (rev-vdW-DF2 was 4.0 decades off, too high in 8, and misses). About half of those references are our estimates from the dose that saturates a face, whereas the calculation is for its best site. The 12 chances that H₂ or CH₄ reacts at a collision with a metal were 1.6 decades off, too high in 12, which passes (rev-vdW-DF2 was 1.0 decades off, too high in 10, and passes). The 43 full layers' densities were 27% off, which misses. On metals the outcome was right for 42 of 43 molecules that react on heating, and 18 of 27 that leave whole, which misses. Another 5 of its slowest cases hadn't ended. No rate was checked for a precursor of Mo, Ru or Hf, on a native oxide, or for any precursor on a layer.", "Four cases with cobalt's spin, three of them on its oxide, were repeated in VASP as r²SCAN+rVV10 single points. Of their 14 energies, 12 agree within 0.03 eV (by 1% of their mean size, on average). The other two are 0.4 and 1.1 eV higher in VASP (32% and 24%), which kept another spin in the first, and probably another electronic state in the second. Two repeats on the metal didn't finish.", "Outside the rates, energies are electronic ones, extrapolated to no smearing, with no zero-point, thermal or entropy terms and no spin–orbit coupling. They hold for this slab and coverage, and the slab's size wasn't varied for this case.", "The layer is one small, perfect patch, and its neighbours' rearranging adds noise to every energy. A molecule beside a gap, a step or an earlier loss may go much sooner. One that has made further bonds to the face or to its neighbours, which this layer leaves out, may go much later.", "These are calculated steps on ideal slabs, and no forecast of whether or where a film grows, even where the methods agree. A rule that we built on such steps called 22 of 50 published cases of selective deposition rightly (44%), where always saying “no selectivity” gets 25.", "On the cobalt oxide, rev-vdW-DF2 and optB88-vdW nearly close the slab's gap (to 0.1 and 0.2 eV, against 0.9 in r²SCAN+rVV10 and 2.6 in HSE06-D3(BJ)), so their values there deserve less trust. For two layers' loss by heat they put the products 0.4 to 1.1 eV (18 to 36%) below r²SCAN+rVV10's, where HSE06-D3(BJ) put them 0.3 eV above."], "doubts": ["A real native oxide is disordered, has the metal beneath it, and is closer to Co(OH)₂ and rock-salt CoO, whose Co has six bonds. Wurtzite stands in for those because a rock-salt slab had several orbital states within about 0.1 eV, between which repeated runs differed. No Hubbard U is applied to Co.", "Some of these results are doubtful; see the notes after them."], "binding": {"reference": "The binding counts from another form of the surface, 0.10 eV below the prepared one in r²SCAN+rVV10, which was met in this search, so that the surface's own rearrangement isn't taken for binding. “The surface alone” below is that form, whose levels and dipole can differ from the prepared one's.", "value": {"quantity": "adsorption energy, which is negative where it binds. With its sign turned it's the barrier to desorption, if none lies in the way of adsorption", "eV": {"r²SCAN+rVV10": -0.84, "HSE06-D3(BJ)": -0.64, "optB88-vdW": -0.68, "rev-vdW-DF2": -0.64}, "agreement": "The slab's 4 methods with dispersion agree on the sign, and span 0.20 eV, or 24% of r²SCAN+rVV10's value."}, "held_by": "1 bond between its O and the face's Co and 2 hydrogen bonds between its H and the face's O", "shortest_distances_Å": {"its O to the face's Co": 2.04, "its H to the face's O": 1.57}, "its_most_stretched_bond": "O–H, by 4%", "states": {"the surface alone": {"bonded_neighbours_Å": {"Co91": "O71 1.94, O76 1.94, O114 1.95, O75 1.99", "O107": "Si159 1.58, Co87 1.91"}, "bader_charges_e": {"Co91": 1.27, "O107": -1.55}, "moments_muB": {"cell": 0.0, "Co88": 2.56, "Co86": 2.55, "Co96": -2.55, "Co85": -2.55}, "gap_eV": {"r²SCAN+rVV10": 1.0, "HSE06-D3(BJ)": 2.72}, "band_edges_from_the_vacuum_eV": {"r²SCAN+rVV10": {"highest_filled": -3.61, "lowest_empty": -2.62}, "HSE06-D3(BJ)": {"highest_filled": -4.79, "lowest_empty": -2.07}}, "dipole_e_Å": -0.26}, "the free molecule": {"bonded_neighbours_Å": {"O201": "H202 0.96, H203 0.96", "H203": "O201 0.96"}, "bader_charges_e": {"O201": -1.13, "H203": 0.57}, "homo_lumo_gap_eV": {"r²SCAN+rVV10": 7.22, "HSE06-D3(BJ)": 7.97}}, "the bound molecule": {"bonded_neighbours_Å": {"Co91": "O76 2.00, O75 2.00, O201 2.04, O71 2.04, O114 2.12", "O107": "Si159 1.59, Co87 1.98", "O201": "H202 0.98, H203 1.00, Co91 2.04", "H203": "O201 1.00"}, "bader_charges_e": {"Co91": 1.34, "O107": -1.55, "O201": -1.27, "H203": 0.64, "sum over the atoms from the gas": 0.0}, "moments_muB": {"cell": 0.0, "Co88": 2.59, "Co91": -2.55, "Co87": -2.54, "Co86": 2.54}, "gap_eV": {"r²SCAN+rVV10": 0.98, "HSE06-D3(BJ)": 2.71}, "dipole_e_Å": -0.15}}, "vibrations": {"method": "r²SCAN+rVV10, harmonic, with imaginary wavenumbers written as negative", "moving_atoms": "H2O3", "zero_point_energy_less_the_reactants_eV": 0.13, "wavenumbers_per_cm": [3464, 2965, 1620, 1060, 907, 848, 836, 668, 558, 423, 386, 339, 297, 253, 167]}, "positions_Å": "O71 1.63 6.28 12.29; O75 4.79 6.21 12.09; O76 3.21 9.00 12.25; Co87 0.01 7.25 12.85; Co91 3.31 7.17 13.04; O107 0.01 6.89 14.79; O114 5.00 7.62 14.22; Si159 -0.69 5.88 15.81; O201 2.57 6.79 14.90; H202 2.95 7.45 15.50; H203 1.58 6.86 14.93"}, "reactions": [{"sort": "the group's replacement by the co-reactant", "equation": "C₅H₁₃O₃Si* + H₂O → C₅H₁₄O₃Si + OH*", "reacting_bonds": {"where_the_path's_search_began": "at a Co atom bonded to five O, for the second molecule that was tried", "bonds_to_form": ["H202–O110", "O201–Co88"], "bonds_to_break": ["O201–H202"], "bonds_free_to_break_or_stay": ["O155–Co84", "O110–Co85", "O110–Co88"]}, "outcome": "One saddle was found on the path.", "doubts": ["Some of these results are doubtful; see the notes after them."], "reference": "Its energies count from another form of the surface, 0.21 eV below the prepared one in r²SCAN+rVV10, unlike the binding's. A barrier from the bound molecule, and the rates, take each state from its own form of the surface, and the plain difference of the two states' energies is 0.10 eV smaller.", "values": [{"quantity": "barrier, from the bound molecule to the highest saddle", "eV": {"r²SCAN+rVV10": 1.07, "HSE06-D3(BJ)": 0.94, "optB88-vdW": 0.97, "rev-vdW-DF2": 0.97}, "agreement": "The slab's 4 methods with dispersion span 0.13 eV, or 12% of r²SCAN+rVV10's value."}, {"quantity": "energy of the highest saddle, from the reactants apart", "eV": {"r²SCAN+rVV10": 0.22, "HSE06-D3(BJ)": 0.3, "rev-vdW-DF2": 0.33}}, {"quantity": "energy of the path's end, from the reactants apart", "eV": {"r²SCAN+rVV10": -0.41, "HSE06-D3(BJ)": -0.33, "optB88-vdW": -0.2, "rev-vdW-DF2": -0.18}, "agreement": "The slab's 4 methods with dispersion agree on the sign, and span 0.23 eV, or 56% of r²SCAN+rVV10's value."}, {"quantity": "reaction energy with the by-product in the gas, from the reactants apart", "eV": {"r²SCAN+rVV10": 1.27, "HSE06-D3(BJ)": 1.31, "optB88-vdW": 1.51, "rev-vdW-DF2": 1.14}, "agreement": "The slab's 4 methods with dispersion agree on the sign, and span 0.37 eV, or 29% of r²SCAN+rVV10's value."}], "states": [{"state": "the path's start", "is": "a minimum", "energy_eV": -0.46, "lengths_Å": {"H202–O110": 1.66, "O201–Co88": 1.99, "O201–H202": 0.99, "O155–Co84": 2.08, "O110–Co85": 1.98, "O110–Co88": 3.44}, "other_bonds_since_the_reactants": "Co88–O108 parted"}, {"state": "the saddle", "is": "a saddle", "energy_eV": 0.22, "lengths_Å": {"H202–O110": 1.0, "O201–Co88": 1.91, "O201–H202": 1.67, "O155–Co84": 2.1, "O110–Co85": 2.13, "O110–Co88": 3.4}, "angles_deg": {"O201–H202–O110": 136, "Co85–O110–H202": 97, "Co88–O110–H202": 33, "H202–O201–Co88": 94, "O110–Co88–O201": 46}, "imaginary_wavenumber_per_cm": 185, "bonded_neighbours_Å": {"Co84": "O68 1.91, O65 1.91, O80 1.96, O155 2.10", "Co85": "O70 1.96, O65 2.00, O69 2.03, O110 2.13", "Co88": "O201 1.91, O72 1.96, O68 1.97, O69 1.99", "O110": "H202 1.00, Si138 1.66, Co85 2.13", "O155": "C154 1.44, Si138 1.67, Co84 2.10", "O201": "H203 1.00, Co88 1.91", "H202": "O110 1.00"}, "bader_charges_e": {"Co84": 1.28, "Co85": 1.32, "Co88": 1.27, "O110": -1.47, "O155": -1.4, "O201": -1.3, "H202": 0.65}, "moments_muB": {"cell": 0.0, "Co86": 2.58, "Co93": 2.58, "Co85": -2.57, "Co96": -2.55}, "gap_eV": {"r²SCAN+rVV10": 0.97, "HSE06-D3(BJ)": 2.72}, "dipole_e_Å": 0.01, "other_bonds_since_the_reactants": "Co88–O108 parted"}, {"state": "the path's end", "is": "a minimum", "energy_eV": -0.41, "lengths_Å": {"H202–O110": 0.97, "O201–Co88": 1.97, "O201–H202": 2.17, "O155–Co84": 2.07, "O110–Co85": 2.11, "O110–Co88": 3.36}, "bonded_neighbours_Å": {"Co84": "O65 1.92, O68 1.92, O80 1.96, O155 2.07", "Co85": "O70 1.96, O65 2.00, O69 2.05, O110 2.11", "Co88": "O68 1.96, O72 1.96, O69 1.96, O201 1.97", "O110": "H202 0.97, Si138 1.74, Co85 2.11", "O155": "C154 1.43, Si138 1.74, Co84 2.07", "O201": "H203 1.05, Si138 1.77, Co88 1.97", "H202": "O110 0.97"}, "bader_charges_e": {"Co84": 1.28, "Co85": 1.32, "Co88": 1.28, "O110": -1.38, "O155": -1.37, "O201": -1.45, "H202": 0.58}, "moments_muB": {"cell": 0.0, "Co86": 2.59, "Co93": 2.59, "Co85": -2.56, "Co96": -2.56}, "gap_eV": {"r²SCAN+rVV10": 1.02, "HSE06-D3(BJ)": 2.72}, "dipole_e_Å": -0.24, "other_bonds_since_the_reactants": "Co93–O116 and Si138–O201 formed, and Co88–O108 parted"}, {"state": "the surface after the step", "is": "a minimum", "lengths_Å": {"O201–Co88": 2.2}, "bonded_neighbours_Å": {"Co84": "O65 1.92, O68 1.92, O80 1.93, O201 2.01", "Co85": "O70 1.99, O65 2.03, O69 2.07, O201 2.08, O105 2.17", "Co88": "O69 2.02, O68 2.03, O108 2.05, O72 2.06, O201 2.20", "O201": "H203 0.96, Co84 2.01, Co85 2.08, Co88 2.20"}, "bader_charges_e": {"Co84": 1.26, "Co85": 1.34, "Co88": 1.33, "O201": -1.25}, "moments_muB": {"cell": 0.0, "Co85": -2.6, "Co88": 2.6, "Co93": 2.59, "Co86": 2.57}, "gap_eV": {"r²SCAN+rVV10": 1.0, "HSE06-D3(BJ)": 2.68}, "band_edges_from_the_vacuum_eV": {"r²SCAN+rVV10": {"highest_filled": -3.26, "lowest_empty": -2.26}, "HSE06-D3(BJ)": {"highest_filled": -4.3, "lowest_empty": -1.62}}, "dipole_e_Å": 0.03, "other_bonds_since_the_reactants": "Co84–O201, Co85–O105 and Co85–O201 formed"}, {"state": "the leaving gas", "is": "a molecule of SiC₅H₁₄O₃", "lengths_Å": {"H202–O110": 0.96}, "bonded_neighbours_Å": {"O110": "H202 0.96, Si138 1.64", "O155": "C154 1.42, Si138 1.63", "H202": "O110 0.96"}, "bader_charges_e": {"O110": -1.43, "O155": -1.42, "H202": 0.6}, "homo_lumo_gap_eV": {"r²SCAN+rVV10": 6.64, "HSE06-D3(BJ)": 7.15}}], "vibrations_at_its_top": {"method": "r²SCAN+rVV10, harmonic, with imaginary wavenumbers written as negative", "moving_atoms": "C5H18O5Si", "zero_point_energy_less_the_reactants_eV": 0.08, "wavenumbers_per_cm": [3730, 3622, 3237, 3126, 3113, 3096, 3081, 3073, 3071, 3046, 3041, 3017, 3012, 3010, 3000, 2999, 2982, 2978, 1497, 1495, 1491, 1488, 1486, 1481, 1476, 1473, 1466, 1450, 1387, 1358, 1330, 1273, 1237, 1230, 1217, 1202, 1176, 1171, 1167, 1130, 1106, 1080, 1077, 1042, 1020, 1011, 976, 903, 869, 860, 827, 791, 770, 733, 714, 700, 656, 640, 508, 488, 448, 442, 413, 410, 326, 320, 317, 287, 272, 267, 260, 225, 208, 193, 180, 172, 156, 149, 133, 122, 112, 101, 95, 82, 72, 66, -194]}, "positions_Å": {"the saddle": "O65 -4.74 11.95 12.14; O68 -3.21 9.17 12.12; O69 -1.59 12.04 12.35; O70 -3.28 14.76 12.34; O72 -0.04 9.01 12.30; O80 -6.39 9.29 12.34; Co84 -4.69 10.15 12.81; Co85 -3.27 12.94 13.06; Co88 -1.60 10.09 12.79; O110 -2.73 12.37 15.04; Si138 -3.70 11.34 15.91; C139 -1.04 9.79 18.81; C140 -1.63 10.75 17.79; C141 -2.98 10.26 17.24; H142 -0.08 10.15 19.20; H143 -1.71 9.65 19.66; H144 -0.87 8.81 18.35; H145 -1.75 11.74 18.24; H146 -0.94 10.88 16.95; H147 -2.86 9.26 16.81; H148 -3.69 10.16 18.07; C149 -5.04 12.39 18.04; O150 -4.72 12.42 16.66; H151 -5.61 11.49 18.30; H152 -4.14 12.43 18.67; H153 -5.66 13.25 18.27; C154 -5.89 9.95 15.50; O155 -4.73 10.53 14.87; H156 -6.76 10.55 15.26; H157 -6.00 8.93 15.14; H158 -5.76 9.91 16.59; O201 -1.90 10.06 14.67; H202 -2.02 11.72 14.79; H203 -2.41 9.21 14.79", "the surface after the step": "O65 -4.83 11.97 12.01; O68 -3.32 9.17 12.00; O69 -1.57 11.91 12.43; O70 -3.22 14.68 12.37; O72 -0.13 9.06 12.40; O80 -6.43 9.30 12.33; Co84 -4.77 10.20 12.74; Co85 -3.32 12.82 13.06; Co88 -1.82 10.01 13.08; O105 -4.98 13.72 14.12; O108 -2.34 8.46 14.32; O201 -3.51 11.01 14.08; H203 -3.45 10.74 15.00"}, "notes_on_the_results": {"doubts": ["The search met a form of the surface 0.24 eV below the one that it began from, and energies count from the lower. A state that doesn't share that form may be too high by about as much."]}}, {"sort": "the group's removal with the co-reactant", "equation": "C₅H₁₃O₂Si* + H₂O → C₅H₁₄O₃Si + H*", "reacting_bonds": {"where_the_path's_search_began": "with its proton passed on by an OH bonded to two Co, for the first molecule that was tried", "bonds_to_form": ["Si180–O201", "H202–O114", "H115–O116"], "bonds_to_break": ["O201–H202", "Si180–O116", "O114–H115"], "bonds_free_to_break_or_stay": ["O197–Co92"]}, "outcome": "4 saddles were found on the path.", "reference": "Its energies count from another form of the surface, 0.10 eV below the prepared one in r²SCAN+rVV10.", "values": [{"quantity": "barrier, from the bound molecule to the highest saddle", "eV": {"HSE06-D3(BJ)": 1.1, "optB88-vdW": 1.05, "rev-vdW-DF2": 1.04}}, {"quantity": "energy of the highest saddle, from the reactants apart", "eV": {"HSE06-D3(BJ)": 0.46, "optB88-vdW": 0.37, "rev-vdW-DF2": 0.4}}, {"quantity": "reaction energy with all the products on the surface, from the reactants apart", "eV": {"HSE06-D3(BJ)": 0.04, "optB88-vdW": 0.03, "rev-vdW-DF2": 0.09}}, {"quantity": "reaction energy with the by-product in the gas, from the reactants apart", "eV": {"r²SCAN+rVV10": 1.71, "HSE06-D3(BJ)": 1.98, "optB88-vdW": 1.78, "rev-vdW-DF2": 1.36}, "agreement": "The slab's 4 methods with dispersion agree on the sign, and span 0.62 eV, or 36% of r²SCAN+rVV10's value."}, {"quantity": "desorption energy of the by-product, which includes the surface's relaxation afterwards, with no barrier searched for", "eV": {"r²SCAN+rVV10": 1.9, "HSE06-D3(BJ)": 1.94, "optB88-vdW": 1.75, "rev-vdW-DF2": 1.27}, "agreement": "The slab's 4 methods with dispersion agree on the sign, and span 0.67 eV, or 35% of r²SCAN+rVV10's value."}], "notes": ["The search met a form of the surface 0.13 eV below the one that it began from, and energies count from the lower. A state that doesn't share that form may be too high by about as much.", "Where two minima follow each other on the path, the saddle between them wasn't located. They can differ in conformation or in bonding."], "states": [{"state": "saddle 4", "is": "a saddle", "lengths_Å": {"Si180–O201": 1.65, "H202–O114": 0.96, "H115–O116": 0.98, "O201–H202": 2.87, "Si180–O116": 2.65, "O114–H115": 1.83, "O197–Co92": 2.09}, "angles_deg": {"H202–O201–Si180": 113, "O116–Si180–O201": 83, "O201–H202–O114": 74, "H115–O114–H202": 110, "Si180–O116–H115": 83, "O114–H115–O116": 151}, "imaginary_wavenumber_per_cm": 94, "bonded_neighbours_Å": {"Co92": "O73 1.91, O76 1.93, O72 1.95, O197 2.09", "O114": "H202 0.96, Co95 1.96, Co91 2.11", "H115": "O116 0.98", "O116": "H115 0.98, Co96 1.90", "Si180": "O201 1.65, O192 1.66, O197 1.68, C183 1.86", "O197": "C196 1.44, Si180 1.68, Co92 2.09", "O201": "H203 1.02, Si180 1.65, Co91 2.17", "H202": "O114 0.96"}, "bader_charges_e": {"Co92": 1.29, "O114": -1.26, "H115": 0.57, "O116": -1.24, "Si180": 3.19, "O197": -1.4, "O201": -1.5, "H202": 0.59}, "moments_muB": {"cell": 0.0, "Co91": -2.57, "Co85": -2.55, "Co88": 2.55, "Co86": 2.54}, "gap_eV": {"r²SCAN+rVV10": 0.88, "HSE06-D3(BJ)": 2.63}, "dipole_e_Å": -0.12, "other_bonds_since_the_reactants": "Co91–O201 formed"}, {"state": "the path's end", "is": "a minimum", "lengths_Å": {"Si180–O201": 1.63, "H202–O114": 0.96, "H115–O116": 0.96, "O201–H202": 2.6, "Si180–O116": 4.66, "O114–H115": 3.35, "O197–Co92": 2.1}, "bonded_neighbours_Å": {"Co92": "O73 1.89, O76 1.91, O72 1.94, O197 2.10", "O114": "H202 0.96, Co95 1.96, Co91 2.18", "H115": "O116 0.96", "O116": "H115 0.96, Co96 1.95, Co81 2.07", "Si180": "O201 1.63, O192 1.63, O197 1.68, C183 1.84", "O197": "C196 1.44, Si180 1.68, Co92 2.10", "O201": "H203 1.07, Si180 1.63, Co91 2.10", "H202": "O114 0.96"}, "bader_charges_e": {"Co92": 1.26, "O114": -1.24, "H115": 0.57, "O116": -1.25, "Si180": 3.21, "O197": -1.41, "O201": -1.5, "H202": 0.56}, "moments_muB": {"cell": 0.0, "Co81": 2.59, "Co91": -2.56, "Co88": 2.55, "Co96": -2.55}, "gap_eV": {"r²SCAN+rVV10": 0.96, "HSE06-D3(BJ)": 2.6}, "dipole_e_Å": 0.12, "other_bonds_since_the_reactants": "Co81–O116 and Co91–O201 formed"}, {"state": "the surface after the step", "is": "a minimum", "lengths_Å": {"H202–O114": 0.96, "H115–O116": 0.96, "O114–H115": 3.58}, "bonded_neighbours_Å": {"Co92": "O72 1.84, O76 1.86, O73 1.88", "O114": "H202 0.96, Co91 2.02, Co95 2.04", "H115": "O116 0.96", "O116": "H115 0.96, Co96 1.94, Co81 2.08", "H202": "O114 0.96"}, "bader_charges_e": {"Co92": 1.12, "O114": -1.25, "H115": 0.57, "O116": -1.25, "H202": 0.57}, "moments_muB": {"cell": 0.0, "Co88": 2.6, "Co81": 2.59, "Co96": -2.56, "Co85": -2.54}, "gap_eV": {"r²SCAN+rVV10": 0.97, "HSE06-D3(BJ)": 2.59}, "band_edges_from_the_vacuum_eV": {"r²SCAN+rVV10": {"highest_filled": -3.56, "lowest_empty": -2.59}, "HSE06-D3(BJ)": {"highest_filled": -4.64, "lowest_empty": -2.04}}, "dipole_e_Å": -0.25, "other_bonds_since_the_reactants": "Co81–O116 and Co88–O110 formed"}]}], "rates": {"about": "Rates are by transition-state theory, from each named method's energies on r²SCAN+rVV10's structures, with a value for each temperature. The spread is the range of the methods' logarithms. rev-vdW-DF2 and optB88-vdW are close kin, so their agreement shows little. Gases are ideal, with their translation, rigid rotation, symmetry number and spin. Calculated vibrations are r²SCAN+rVV10's harmonic ones, of the whole molecule and of the surface's light atoms that it engages. A small imaginary one counts as real, and any under 50 cm⁻¹ is raised to that. Estimated vibrations come from a rule of ours, which turns a gas's rigid motions into soft vibrations and is fitted to calculated ones, so their prefactors are only typical ones. On 919 calculated states, most of them outside that fit, it misses the free energy's thermal part by 12% on average (about 13-fold in a rate at 280 °C), and by far more with bulky ligands, so it's shifted to match a like calculated state where there is one. Every site is taken to cover 0.2 nm², to match the calculated one, to ignore its neighbours and to trap each molecule that strikes it while it's empty. Desorption follows from that by detailed balance. “At once” marks a constant over kT/h, about 10¹³ s⁻¹, where this theory fails and no spread is given. A reaction's rate is how fast an unreacted site is converted for good, if that were its only reaction. A layer's group that leaves as a molecule counts as lost only once it's in the gas. The rate includes the wait for a molecule, so it can't exceed the collisions, and methods that all reach that limit may still differ on the barrier. Tunnelling, other conformers and a weakly bound molecule's free gliding are left out, so the spread isn't the whole error. These are single steps on an ideal face, and not rates of growth.", "celsius": [150, 250, 350, 450], "gas_pressure_Pa": 10, "log10_collisions_with_a_site_per_second": [4.8, 4.7, 4.7, 4.7], "the_whole_molecule": {"vibrations": "calculated", "entropy_of_adsorption_J_per_mol_K_at_250_C_and_1_bar": -166, "desorption": {"log10_prefactor_per_second_at_250_C": 17.2, "arrhenius_activation_energy_eV_at_250_C": {"r²SCAN+rVV10": 0.75, "rev-vdW-DF2": 0.54, "optB88-vdW": 0.58, "HSE06-D3(BJ)": 0.54}, "log10_rate_constant_per_second": {"r²SCAN+rVV10": [8.3, 10.0, 11.1, 11.9], "rev-vdW-DF2": [10.7, 12.0, 12.8, "at once"], "optB88-vdW": [10.2, 11.6, 12.5, 13.1], "HSE06-D3(BJ)": [10.7, 12.0, 12.8, "at once"], "spread": [2.4, 2.0, 1.7, null]}}, "log10_share_of_sites_taken_if_it_did_not_react": {"r²SCAN+rVV10": [-3.5, -5.3, -6.4, -7.3], "rev-vdW-DF2": [-5.9, -7.2, -8.1, -8.7], "optB88-vdW": [-5.4, -6.8, -7.8, -8.4], "HSE06-D3(BJ)": [-5.9, -7.2, -8.1, -8.7], "spread": [2.4, 1.9, 1.7, 1.4]}}, "reactions": [{"equation": "C₅H₁₃O₃Si* + H₂O → C₅H₁₄O₃Si + OH*", "vibrations": "calculated", "over_its_transition_state_from_the_bound_molecule": {"log10_prefactor_per_second_at_250_C": 13.1, "arrhenius_activation_energy_eV_at_250_C": {"r²SCAN+rVV10": 1.04, "rev-vdW-DF2": 0.94, "optB88-vdW": 0.94, "HSE06-D3(BJ)": 0.91}, "log10_rate_constant_per_second": {"r²SCAN+rVV10": [0.7, 3.1, 4.7, 5.9], "rev-vdW-DF2": [1.9, 4.1, 5.5, 6.6], "optB88-vdW": [1.9, 4.1, 5.5, 6.6], "HSE06-D3(BJ)": [2.3, 4.3, 5.7, 6.8], "spread": [1.6, 1.2, 1.0, 0.9]}}, "log10_chance_that_a_colliding_molecule_reacts_before_it_leaves": {"r²SCAN+rVV10": [-9.7, -7.2, -6.4, -6.1], "rev-vdW-DF2": [-8.9, -7.9, -7.3, -6.8], "optB88-vdW": [-12.6, -9.2, -7.2, -6.5], "HSE06-D3(BJ)": [-10.3, -7.8, -7.0, -6.6], "spread": [3.7, 2.0, 0.9, 0.7]}, "log10_rate_per_site_per_second_if_it_were_the_only_reaction": {"r²SCAN+rVV10": [-4.9, -2.4, -1.7, -1.4], "rev-vdW-DF2": [-4.1, -3.2, -2.6, -2.1], "optB88-vdW": [-7.8, -4.5, -1.9], "HSE06-D3(BJ)": [-5.5, -3.1, -2.3, -1.9]}}, {"equation": "C₅H₁₃O₂Si* + H₂O → C₅H₁₄O₃Si + H*", "vibrations": "calculated and estimated", "over_its_transition_state_from_the_bound_molecule": {"log10_prefactor_per_second_at_250_C": 13.1, "log10_rate_constant_per_second": {"r²SCAN+rVV10": [0.0], "rev-vdW-DF2": [1.1, 3.4, 5.0, 6.1], "optB88-vdW": [1.0, 3.3, 4.9, 6.0], "HSE06-D3(BJ)": [0.3, 2.8, 4.4, 5.6]}}, "log10_rate_per_site_per_second_if_it_were_the_only_reaction": {"r²SCAN+rVV10": [-10.2, -6.4, -3.8, -2.2], "rev-vdW-DF2": [-6.0, -3.9, -3.1, -2.6], "optB88-vdW": [-11.0, -7.1, -4.4, -2.7], "HSE06-D3(BJ)": [-13.4, -8.9, -6.0, -3.9], "spread": [7.4, 5.0, 2.9, 1.7]}}]}, "notes_on_the_results": {"doubts": ["At the end of the path of C₅H₁₃O₃Si* + H₂O → C₅H₁₄O₃Si + OH*, what should leave has bonded to the rest of the co-reactant. So that state isn't the equation's products, and no energy is given for those on the surface."]}, "run_times": ["r²SCAN+rVV10 relaxation in our DFT code, with the learned potential PET-MAD, given Zn for Co, choosing the steps, 13 runs (180 to 203 atoms): 360 to 2,479 s each on 16 vCPUs (AMD EPYC, Intel Xeon).", "r²SCAN+rVV10 single point in our DFT code, with a search for lower electronic states, 27 runs (180 to 203 atoms): 244 to 1,313 s each on 16 vCPUs (AMD EPYC, Intel Xeon).", "r²SCAN+rVV10 relaxation of a molecule in our DFT code, with the learned potential PET-MAD choosing the steps, 3 runs (3 to 23 atoms): 14 to 60 s each on 8 vCPUs (AMD EPYC, Intel Xeon).", "r²SCAN+rVV10 single point of a molecule in our DFT code, with a search for lower electronic states, 3 runs (3 to 23 atoms): 15 to 72 s each on 8 vCPUs (AMD EPYC, Intel Xeon).", "search for the step's paths with the learned potential PET-MAD and D3(BJ), 2 runs (203 atoms): 9,161 to 21,520 s each on 32 vCPUs (AMD EPYC, Intel Xeon).", "r²SCAN+rVV10 search for saddles and their ends in our DFT code, with the learned potential PET-MAD, given Zn for Co, choosing the steps, 3 runs (203 atoms): 2,658 to 27,049 s each on 16 vCPUs (AMD EPYC, Intel Xeon).", "anneals by molecular dynamics, and relaxations with a learned potential, and not DFT, 2 runs (180 atoms): 30 to 37 s each on one shared H100.", "rev-vdW-DF2 single point of a molecule in our DFT code, with a search for lower electronic states, 3 runs (3 to 23 atoms): 9 to 47 s each on 8 vCPUs (AMD EPYC, Intel Xeon).", "optB88-vdW single point of a molecule in our DFT code, with a search for lower electronic states, 3 runs (3 to 23 atoms): 16 to 47 s each on 8 vCPUs (AMD EPYC, Intel Xeon).", "HSE06-D3(BJ) single point of a molecule in our DFT code, with a search for lower electronic states (3 atoms): 10 s on 8 vCPUs (AMD EPYC).", "HSE06-D3(BJ) single point of a molecule in our DFT code, with a search for lower electronic states, 2 runs (23 atoms): 54 to 61 s each on 16 vCPUs (Intel Xeon).", "rev-vdW-DF2 single point in our DFT code, with a search for lower electronic states, 2 runs (200 atoms): 194 to 197 s each on 16 vCPUs (AMD EPYC).", "optB88-vdW single point in our DFT code, with a search for lower electronic states, 2 runs (200 atoms): 214 to 247 s each on 16 vCPUs (AMD EPYC, Intel Xeon).", "HSE06-D3(BJ) single point in our DFT code, with a search for lower electronic states, 2 runs (200 atoms): 1,735 to 2,511 s each on 16 vCPUs (AMD EPYC, Intel Xeon).", "rev-vdW-DF2 single points on 4 structures in our DFT code, with a search for lower electronic states (203 atoms): 1,262 s on 16 vCPUs (Intel Xeon).", "optB88-vdW single points on 4 structures in our DFT code, with a search for lower electronic states (203 atoms): 1,551 s on 16 vCPUs (AMD EPYC).", "HSE06-D3(BJ) single points on 4 structures in our DFT code, with a search for lower electronic states (203 atoms): 14,932 s on 16 vCPUs (Intel Xeon).", "rev-vdW-DF2 single points on 7 structures in our DFT code, with a search for lower electronic states (203 atoms): 2,819 s on 16 vCPUs (Intel Xeon).", "optB88-vdW single points on 7 structures in our DFT code, with a search for lower electronic states (203 atoms): 2,913 s on 16 vCPUs (Intel Xeon).", "HSE06-D3(BJ) single points on 7 structures in our DFT code, with a search for lower electronic states (203 atoms): 14,167 s on 16 vCPUs (AMD EPYC).", "r²SCAN+rVV10 force constants by finite differences in our DFT code, 14 runs (180 to 203 atoms): 596 to 5,012 s each on 16 vCPUs (AMD EPYC, Intel Xeon).", "r²SCAN+rVV10 force constants by finite differences in our DFT code, 2 runs (3 to 23 atoms): 57 to 1,738 s each on 8 vCPUs (AMD EPYC, Intel Xeon)."]}